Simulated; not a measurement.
{"formula": "Sc2Zr3N4", "space_group": "P-3m1", "property": "relaxed structure and formation energy", "method": {"name": "r²SCAN", "program": "dft", "known_error": "On compounds other than oxides and halides in our tests, it missed measured formation enthalpies by 0.06 eV per atom and volumes by 1.6% on average. Its competing phases and elements may have used one too. Put on one zero, their energies agreed within 0.13 meV per atom in nine of ten, but about one magnetic run in fifty ended in another state."}, "notes": ["A learned potential took the relaxation's first steps, and DFT finished it. No distortion of lower symmetry was looked for, except any that an order of spins or orbitals brings, so the crystal may be unstable against one.", "The hull is built from a list of measured and predicted phases of these elements, in the same method. Most of those were relaxed by a learned potential and then loosely by DFT, which in a few left the potential's cell as it was.", "In our tests the cohesive energies of 22 transition metals missed by 0.4 eV per atom on average, and a compound carries its elements' errors in proportion.", "The states at the Fermi level are averaged over about 0.1 eV.", "A label such as Zr1 counts that element's sites, in the structure's order.", "The formation energy is relative to hcp Sc (ferromagnetic in r²SCAN, unlike the real metal; the moments lower it by about 40 meV per atom), ω-Zr (lower in r²SCAN than its usual form) and N₂ molecules.", "Our list of phases has no other structure of this formula, so none was compared."], "caution": "Some of these results are doubtful; see the notes after them.", "values": {"formation_energy_eV_per_atom": -1.854, "energy_above_hull_meV_per_atom": 36, "cohesive_energy_eV_per_atom": 6.77, "band_gap_eV": 0.0, "states_at_fermi_level_per_eV_per_atom": 0.22, "unenhanced_sommerfeld_coefficient_mJ_per_K2_per_mol_of_atoms": 0.52, "density_g_per_cm3": 5.89, "volume_Å3_per_atom": 13.13, "magnetic_order": "ferromagnetic", "kind_of_order_is_decided_in_this_method": false, "net_moment_μB_per_formula_unit": 0.41, "dimensions_of_bonding": 3, "is_polar": false, "nearest_neighbours_Å": {"Sc–N": 2.24, "Zr–N": 2.26}, "neighbours": {"Sc": "6 N (3 at 2.24 and 3 at 2.31 Å), 6 Zr (3 at 3.17 and 3 at 3.24 Å) and 6 Sc at 3.23 Å [ScN₆ octahedron]", "Zr1": "6 N at 2.26 Å, 6 Zr at 3.23 Å and 6 Sc at 3.24 Å [ZrN₆ octahedron]", "Zr2": "3 N at 2.28 Å, 3 Sc at 3.17 Å and 9 Zr (6 at 3.23 and 3 at 3.27 Å)", "N1": "3 Sc at 2.24 Å and 3 Zr at 2.28 Å", "N2": "3 Zr at 2.26 Å and 3 Sc at 2.31 Å"}, "lowest_mixture_of_other_formulas": [{"formula": "Sc2ZrN3", "space_group": "Immm", "share_of_atoms": 0.667, "formation_energy_eV_per_atom": -2.145, "structure_is_from": "Alexandria"}, {"formula": "Zr2N", "space_group": "P4_2/mnm", "share_of_atoms": 0.333, "formation_energy_eV_per_atom": -1.38, "structure_is_from": "the Materials Project"}], "energy_above_that_mixture_meV_per_atom": 36}, "structure": {"cell": {"a": 3.228, "c": 13.096}, "sites": [["Sc", "2d", "1/3", "2/3", 0.2021], ["Zr", "1a", 0, 0, 0], ["Zr", "2d", "1/3", "2/3", 0.6024], ["N", "2c", 0, 0, 0.2975], ["N", "2d", "1/3", "2/3", 0.9027]], "relaxed_in": "r²SCAN", "before_relaxation": {"source": "a calculated one from the Alexandria database", "space_group": "P-3m1", "cell": {"a": 3.245, "c": 13.139}, "sites": [["Sc", "2d", "1/3", "2/3", 0.2016], ["Zr", "1a", 0, 0, 0], ["Zr", "2d", "1/3", "2/3", 0.6023], ["N", "2c", 0, 0, 0.2987], ["N", "2d", "1/3", "2/3", 0.9013]]}}, "notes_on_the_results": {"notes": ["The magnetic order is undecided, since a rougher run with opposed spins, which are slight within the atomic spheres, ended near or below parallel spins and wasn't followed up. DFT often gives a metal weak moments that the real one lacks, so this one's may not be real.", "Its electrons could fill whole bands, but these overlap the next by at least 1.08 eV."]}, "run_times": {"relaxation_and_ground_state": ["The learned potential PET-MAD, first guess at the structure, which DFT may not use (9 atoms): 12 s on 4 vCPUs (Intel Xeon).", "r²SCAN single point, 9 runs: from 5 s (9 atoms, 98 k-points, spin-polarised) to 31 s (9 atoms, 288 k-points, spin-polarised, light settings) on 4 vCPUs, summing to 2.2 min.", "r²SCAN single point, 2 runs (18 atoms, 144 k-points, spin-polarised, light settings): 10 to 12 s each on 16 vCPUs (AMD EPYC).", "r²SCAN relaxation, 2 runs (9 atoms, 432 k-points, 6 steps): 10 s and 23 s (spin-polarised) on 4 vCPUs.", "r²SCAN single point with band energies (9 atoms, 900 k-points, bands at 221 k-points, spin-polarised): 22 s on 16 vCPUs (AMD EPYC).", "Together these used 24 vCPU-minutes."]}}